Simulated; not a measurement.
{"formula": "Ta", "space_group": "Im-3m", "property": "the elastic constants, and the bulk, shear and Young's moduli", "method": {"name": "small strains, starting from the crystal as relaxed in optB88-vdW", "program": "VASP 6.6.1", "run_in": "optB88-vdW", "as_run": ["VASP strained the relaxed crystal, in optB88-vdW."], "in_general": "The cell is strained slightly along each independent direction, its atoms are relaxed, and the elastic constants are read from the stresses, in the ground state's own method and magnetic order. The moduli are Hill's means for a dense polycrystal at 0 K. They say how a perfect crystal gives at first, and nothing of when it yields or breaks. Our DFT code, VASP or ABINIT gives the forces and stresses, and our own scripts fit the constants to them. Outside our DFT code they also relax the atoms, and they correct VASP's stress for its cutoff."}, "notes": ["VASP strained the relaxed crystal, in optB88-vdW."], "values": {"bulk_modulus_in_GPa": 199, "shear_modulus_in_GPa": 57, "Young's_modulus_in_GPa": 156}, "structure": {"cell": {"a": 3.309}, "sites": [["Ta", "2a", 0, 0, 0]], "relaxed_in": "optB88-vdW", "starting_structure": "a measured one from the Crystallography Open Database"}, "notes_on_the_results": {"notes": ["Elastic constants in GPa (atoms relaxed under strains of about 2%): C₁₁ = 262, C₁₂ = 168, C₄₄ = 64.8.", "A polycrystal, by Hill's mean: bulk modulus 199 GPa, shear modulus 57.1 GPa, Young's modulus 156 GPa, Poisson's ratio 0.37."]}, "run_times": {"this_calculation": ["The learned potential PET-OMat, finite-difference Hessian to precondition DFT's relaxation, 2 runs (1 atom): 1 s each on 4 vCPUs (AMD EPYC).", "VASP, optB88-vdW relaxation in a fixed cell for the elastic constants, 2 runs (1 atom, 28×28×28 k-mesh, 1 step): 74 s to 1.8 min each on 16 vCPUs.", "Together these used 48 vCPU-minutes."]}}